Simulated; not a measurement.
{"formula": "Mg2In6Sn", "space_group": "P-1", "property": "electric field gradients and quadrupole couplings", "method": {"name": "r²SCAN", "program": "dft", "known_error": "In our tests on 74 crystals, 83 quadrupole couplings of various elements lay typically 10% from the measured ones, and within 25% four times in five, though small ones can be far off."}, "notes": ["The gradients are for atoms at rest. Vzz is the tensor's principal value of largest size. A coupling is the size of eQVzz/h, for the isotope's tabulated quadrupole moment Q (Stone, IAEA, INDC(NDS)-0833, 2021). A site's number counts its element's sites in the structure's order.", "Spin–orbit coupling is left out, which can move the gradients at and beside In and Sn. In our tests it moved some heavy elements' by next to nothing, and Bi's in Bi₂Se₃ by over half."], "caution": "Some of these results are doubtful; see the notes after them.", "structure": {"cell": {"a": 4.689, "b": 7.23, "c": 7.065, "alpha": 97.6, "beta": 101.63, "gamma": 100.44}, "sites": [["Mg", "2i", 0.3199, 0.6722, 0.0031], ["In", "2i", 0.1022, 0.2985, 0.6824], ["In", "2i", 0.2961, 0.402, 0.3024], ["In", "2i", 0.3722, 0.9346, 0.6701], ["Sn", "1a", 0, 0, 0]], "relaxed_in": "r²SCAN", "starting_structure": "a calculated one from the Alexandria database"}, "values": {"sites": {"Mg": {"Vzz_1e21_V_per_m2": 0.58, "asymmetry": 0.85, "isotope": "25Mg", "quadrupole_coupling_size_MHz": 2.77, "highest_NQR_line_MHz": 0.751}, "In1": {"Vzz_1e21_V_per_m2": 5.62, "asymmetry": 0.4, "Vzz_axis": "at 85° to its shortest bond (to In)", "isotope": "115In", "quadrupole_coupling_size_MHz": 105, "highest_NQR_line_MHz": 17.3}, "In2": {"Vzz_1e21_V_per_m2": 5.24, "asymmetry": 0.5, "Vzz_axis": "at 45° to its shortest bond (to In)", "isotope": "115In", "quadrupole_coupling_size_MHz": 97.8, "highest_NQR_line_MHz": 16.0}, "In3": {"Vzz_1e21_V_per_m2": 5.71, "asymmetry": 0.22, "Vzz_axis": "at 62° to its shortest bond (to In)", "isotope": "115In", "quadrupole_coupling_size_MHz": 107, "highest_NQR_line_MHz": 17.7}, "Sn": {"Vzz_1e21_V_per_m2": -12.7, "asymmetry": 0.47}}}, "ground_state": {"method": "r²SCAN", "program": "dft", "energy_above_hull_meV_per_atom": 40, "magnetic_order": "none"}, "notes_on_the_results": {"notes": ["By Löwdin's projections, In1's p orbital along the axis of Vzz holds 0.61 electrons, and the two across it 0.76 each on average; In2's p orbital along the axis of Vzz holds 0.63 electrons, and the two across it 0.79 each on average; In3's p orbital along the axis of Vzz holds 0.56 electrons, and the two across it 0.68 each on average. These counts move charge from anions to cations, so they compare only between sites with like neighbours, and to about 0.03 electron. In our tests an imbalance of under 0.2 electron followed the gradient poorly.", "At Mg and Sn, a coarser mesh of k-points may change the gradient by up to a quarter, or by 0.04 × 10²¹ V/m² where it is small.", "Where the asymmetry is near 1, Vzz's sign and axis say little."]}, "run_times": {"this_property": ["r²SCAN single point with electric field gradients, 2 runs (9 atoms): 34 s (896 k-points) and 68 s (2,052 k-points) on 16 vCPUs (AMD EPYC).", "r²SCAN single point (9 atoms, 396 k-points): 22 s on 16 vCPUs (AMD EPYC).", "Together these used 33 vCPU-minutes."]}}